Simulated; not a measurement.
{"formula": "MgNi6ZnN2", "space_group": "Fm-3m", "property": "orbital make-up of the electronic states", "method": {"name": "r²SCAN, with Löwdin's projections of the states", "program": "our DFT code", "known_error": "In our tests on 61 crystals, our DFT code and VASP agreed within 0.05 eV on a centre and 1 point on a share nine times in ten, but another choice of orbitals often changes a share by 10 to 60% of itself, and typically moves a centre by 0.1 eV, or by 0.3 for an early metal's d and 0.7 for a metal's p."}, "notes": ["Our DFT code projects the states on free atoms' orbitals, made orthogonal by Löwdin's method, and our own script averages over energy, so counts and shares are approximate.", "A shell's centre is the mean energy of the middle 80% of its filled states, over all its element's atoms, and its marks are the means around their 10% and 90% points. Its count includes its share of the bonds, so a formally empty shell has one too.", "What a shell has below the lowest energy that is counted, as in the 2s bands of N, O and F, is left out, so its count can be short.", "In our tests against measurement (in arXiv:1505.05245 and arXiv:2007.11150), r²SCAN put the d states of Zn and Cd 1.6 to 3.2 eV too high.", "Energies are from the Fermi level, and states are counted down to −12 eV, or −17 for Zn 3d. A shell may have gaps between its marks, so its centre is a mean and needn't be a level. Weight in a distant band can pull a mark far out, and the centre too.", "Densities of states are of both spins, and are converged to about 5%, except beside narrow peaks and in dips. Those at the Fermi level are averaged over about 0.1 eV, so beside a steep edge they take in its tail.", "The rest of the states lies in shells that aren't named, such as most elements' outer s, or in no orbital, as between the atoms. Most metals' empty p shells aren't projected on, so their neighbours' counts and shares take in part of that weight."], "values": {"filled_shells": {"Ni 3d": {"electrons_per_atom": 8.8, "centre_eV": -1.95, "lower_mark_eV": -4.3, "upper_mark_eV": -0.6}, "Zn 3d": {"electrons_per_atom": 10.0, "centre_eV": -7.34, "lower_mark_eV": -7.6, "upper_mark_eV": -7.0}, "N 2p": {"electrons_per_atom": 4.4, "centre_eV": -6.84, "lower_mark_eV": -8.3, "upper_mark_eV": -3.1}}, "states_at_the_fermi_level_per_eV_per_atom": 0.52, "mean_states_per_eV_per_atom_in_ranges_from_the_fermi_level": {"−1.5 to 0 eV": 1.43, "−0.3 to 0 eV": 0.99, "0 to 0.3 eV": 0.47, "0 to 1.5 eV": 0.24}, "shares_at_the_fermi_level_percent": {"Ni 3d": 74, "N 2p": 16, "the rest": 10}, "states_at_the_fermi_level_per_eV_per_atom_of_its_element": {"Ni 3d": 0.64, "Zn 3d": 0.004, "N 2p": 0.42}}, "structure": {"cell": {"a": 7.5}, "sites": [["Mg", "4a", 0, 0, 0], ["Ni", "24d", 0, 0.25, 0.25], ["Zn", "4b", 0.5, 0.5, 0.5], ["N", "8c", 0.25, 0.25, 0.25]], "relaxed_in": "r²SCAN", "starting_structure": "a calculated one, made by putting other elements into a structure from the Materials Project or the Crystallography Open Database and relaxing it with the learned potential PET-OMat"}, "ground_state": {"method": "r²SCAN", "program": "our DFT code", "energy_above_hull_meV_per_atom": 58, "magnetic_order": "none"}, "notes_on_the_results": {"notes": ["Within 1.5 eV of the Fermi level the density of states, per eV and atom and averaged over about 0.1 eV, is highest (2.34) at −1.10 eV. It stays above half of that from −2.43 to −0.68 eV, which reaches beyond those 1.5 eV. Within 1.5 eV of the Fermi level it is lowest (0.13) at +0.75 eV."]}, "run_times": {"this_property": ["Our DFT code, r²SCAN single point with density of states (10 atoms, 8×8×8 k-mesh, 15×15×15 k-mesh for the density of states): 25 s on 4 vCPUs (AMD EPYC)."]}}